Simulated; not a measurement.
{"formula": "MgSe2", "space_group": "Pa-3", "property": "point defect", "of": {"defect": "Se vacancy"}, "method": {"name": "HSE06 supercell at one k-point, with the atoms held where r²SCAN left them after a search in PBEsol, and corrected for its size", "program": "VASP 6.6.1, with our DFT code for the band gap and the permittivities, and pydefect 0.10.1 for the correction", "known_error": "Seven anion vacancies' levels were 0.5 eV from measured ones on average."}, "notes": ["Only the nearest neighbours are listed, so longer bonds may be left out.", "The remaining notes are on the crystal's structure and ground state.", "The gap in r²SCAN is typically 20 to 30% too narrow, by our tests."], "caution": "Some of these results are doubtful; see the notes after them.", "values": {"host_band_gap_eV": 2.64, "stable_charges": [0, -2], "further_charges_may_be_stable": true, "transition_levels": [{"charges": "0/-2", "above_valence_band_eV": 2.13, "below_conduction_band_eV": 0.51}]}, "structure": {"cell": {"a": 6.473}, "sites": [["Mg", "4a", 0, 0, 0], ["Se", "8c", 0.394, 0.394, 0.394]], "relaxed_in": "r²SCAN", "starting_structure": "a calculated one from the Materials Project"}, "ground_state": {"method": "r²SCAN", "program": "our DFT code", "energy_above_hull_meV_per_atom": 0, "magnetic_order": "none"}, "notes_on_the_results": {"notes": ["Charges from +2 to −2 were calculated, in a supercell of 48 atoms whose images lie 11.2 Å apart. There, at one mean-value k-point, away from Γ, VASP relaxed 14 defect structures with PBEsol, and then, with r²SCAN, the best at each charge that the defect held. A relaxation stops, often at its first step in the second functional, once it is predicted to gain under 4 meV more in the first or 8 meV in the second, and that gain is counted. One that runs out of steps may have up to 50 meV left. The size correction (after Kumagai and Oba) uses a static permittivity of 10.1.", "VASP then ran HSE06 on three of the defect's structures and on the perfect cell, with the atoms held. Those are the states that were stable in r²SCAN or might become so, and the hybrid hasn't tested any other charge. The valence-band top is the perfect cell's highest level, moved by r²SCAN's step from its k-point to the true top, and the gap of 2.6 eV is HSE06's by our DFT code.", "As the Fermi level rises through the gap, the defect's charge goes from 0 to −2. (0/−2) lies 2.13 eV above the valence-band top and 0.51 eV below the conduction-band bottom. It takes more than one electron at once, but there the charge −1 lies 0.08 eV higher, so near that a negative U isn't shown. No positive state was found to be stable in the gap.", "Counting from the valence-band top, the study from r²SCAN's energies, in the same gap, has (0/−1) at 2.11 eV; (−1/−2) at 2.11 eV.", "At a charge of 0, its nearest Se (at first 2.38 Å away) moves about 0.45 Å inwards, and its 3 nearest Mg (at first 2.73 Å away) move about 0.2 Å outwards. At a charge of −2, one Se atom nearby moves 1.1 Å, to lie between two empty sites, and then has 4 Mg at 2.49 to 2.83 Å.", "In the study in r²SCAN, the last electron at a charge of −2 is bound hardly more deeply, if at all, than one that traps itself in the perfect crystal, which gains 0.68 eV with its self-interaction avoided. So it may belong or pass to the host, and that charge may not be stable. HSE06 often makes so wide a gap too narrow, by a few tenths of an eV or, in the widest, by over 2 eV, so levels may lie further from one edge or both than is given, and one just inside the true gap may be missed."]}, "run_times": {"this_property": ["Our DFT code, r²SCAN single point (12 atoms, 32 k-points): 5 s on 4 vCPUs (AMD EPYC).", "Our DFT code, HSE06 single point with band energies (12 atoms, 32 k-points, bands at 2 k-points): 33 s on 16 vCPUs (AMD EPYC).", "Our DFT code, r²SCAN single point with band energies (12 atoms, 5×5×5 k-mesh, bands at 4 k-points): 9 s on 4 vCPUs (AMD EPYC).", "Our DFT code, r²SCAN DFPT Γ-point phonons, permittivity and Born charges with their ground state (12 atoms, 54 k-points, further k-points of its own for the field's response): 22 s on 16 vCPUs (AMD EPYC).", "pydefect, finite-size charge corrections, 15 runs: 2 to 3 s each on 4 vCPUs, summing to 36 s.", "Its runs, timed or not, include those on the perfect crystal, and the semilocal search for the defect's structures."]}}